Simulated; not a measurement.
{"formula": "LuNiC2", "space_group": "Amm2", "property": "the elastic constants, and the bulk, shear and Young's moduli, in HSE06", "method": {"name": "small strains in HSE06, starting from the crystal as relaxed in HSE06", "program": "dft", "run_in": "HSE06", "as_run": ["The DFT code strained the relaxed crystal in HSE06. Its stresses are corrected for a coarse k-mesh by runs of r²SCAN. r²SCAN has next to no gap there, so a second coarse mesh checks that correction."], "by_quantity": ["bulk modulus: HSE06, Hill's mean"], "in_general": "The crystal is relaxed in HSE06, with D3 dispersion if its ground state is in HSE06+D3 or has layers, chains or molecules, and strained slightly along each independent direction, in its magnetic order. Each cell's atoms are relaxed on a coarse k-mesh, and r²SCAN's change of stress on a fine one corrects for that, except in magnetic, correlated or nearly gapless insulators. The moduli are Hill's means at 0 K. The DFT code relaxes the crystal and each strained cell's atoms, and gives the stresses. Our own scripts combine them and fit the constants.", "caveats": ["Those differ slightly, which adds to the error of any difference between the runs, and can by itself fail a check."]}, "values": {"bulk_modulus_in_HSE06_in_GPa": 175, "shear_modulus_in_HSE06_in_GPa": 113, "Young's_modulus_in_HSE06_in_GPa": 279}, "structure": {"cell": {"a": 3.47, "b": 4.445, "c": 5.949}, "sites": [["Lu", "2a", 0, 0, 0], ["Ni", "2b", 0.5, 0, 0.3938], ["C", "4e", 0.5, 0.1534, 0.6999]], "relaxed_in": "HSE06", "starting_structure": "a calculated one from the Materials Project"}, "notes_on_the_results": {"notes": ["The DFT code strained the relaxed crystal in HSE06. Its stresses are corrected for a coarse k-mesh by runs of r²SCAN. r²SCAN has next to no gap there, so a second coarse mesh checks that correction.", "Elastic constants in GPa (atoms relaxed under strains of about 2%, x along a and y in the plane of a and b): C₁₁ = 241, C₁₂ = 65.6, C₁₃ = 64.9, C₂₂ = 425, C₂₃ = 184, C₃₃ = 380, C₄₄ = 158, C₅₅ = 90.8, C₆₆ = 91.1.", "A polycrystal, by Hill's mean: bulk modulus 175 GPa, shear modulus 113 GPa, Young's modulus 279 GPa, Poisson's ratio 0.23.", "With 756 k-points on the coarse mesh in place of 729, the bulk and shear moduli are 175 and 113 GPa, and single strains' stiffnesses move by up to 1%.", "Held at HSE06's lattice and not its own, and with its atoms relaxed, r²SCAN gives a bulk modulus of 175 GPa and a shear modulus of 108 GPa."], "on_the_method": {"caveats": ["With 756 k-points on the coarse mesh in place of 729, the bulk and shear moduli are 175 and 113 GPa, and single strains' stiffnesses move by up to 1%."]}}, "run_times": {"this_calculation": ["r²SCAN relaxation in a fixed cell for the elastic constants, 7 runs (4 atoms, 8,400 k-points, 5 steps): 82 s to 5.0 min each on 16 vCPUs (AMD EPYC), summing to 23 min.", "HSE06 relaxation in a fixed cell for the elastic constants, 6 runs (4 atoms, 9×9×9 k-mesh): from 3.9 min (5 steps) to 5.7 min (7 steps) on 16 vCPUs (AMD EPYC), summing to 28 min.", "r²SCAN single point for the elastic constants, 12 runs (4 atoms): from 15 s to 17 s (both of those: 756 k-points) on 4 vCPUs (Intel Xeon), summing to 3.2 min.", "r²SCAN single point for the elastic constants, 6 runs (4 atoms, 8,400 k-points): 25 to 67 s each on 16 vCPUs, summing to 3.5 min.", "HSE06 single point for the elastic constants, 6 runs (4 atoms, 756 k-points): 82 s to 2.2 min each on 16 vCPUs (AMD EPYC), summing to 9.4 min.", "Together these used 17 vCPU-hours."]}}